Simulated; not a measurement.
{"formula": "Ba4SrFe5O15", "space_group": "P4/mmm", "property": "magnetic ground state among collinear orders", "method": {"name": "r²SCAN+U (U = 2.5 eV on Fe)", "program": "dft", "known_error": "On oxides and halides with a U in our tests, it told rightly whether a magnet has a net moment or is an antiferromagnet in 158 of 184, missed measured ordered moments by 0.3 μB on average, and gave an order to 10 of 11 that really have none. Its competing phases and elements may have used any of our builds. Put on one zero, their energies agreed within 0.13 meV per atom in nine of ten, but about one magnetic run in fifty ended in another state."}, "notes": ["The moments are spins alone, and a site's is that within a sphere whose radius is about 0.4 of its atom's shortest bond.", "A label such as Fe1 counts that element's sites, in the structure's order.", "The polarisation is averaged over about 0.1 eV."], "caution": "Some of these results are doubtful; see the notes after them.", "structure": {"cell": {"a": 3.94, "c": 19.703}, "sites": [["Ba", "2g", 0, 0, 0.1965], ["Ba", "2g", 0, 0, 0.3992], ["Sr", "1a", 0, 0, 0], ["Fe", "1d", 0.5, 0.5, 0.5], ["Fe", "2h", 0.5, 0.5, 0.0967], ["Fe", "2h", 0.5, 0.5, 0.2983], ["O", "1c", 0.5, 0.5, 0], ["O", "2e", 0, 0.5, 0.5], ["O", "2h", 0.5, 0.5, 0.1944], ["O", "2h", 0.5, 0.5, 0.4003], ["O", "4i", 0, 0.5, 0.094], ["O", "4i", 0, 0.5, 0.2975]], "relaxed_in": "r²SCAN+U (U = 2.5 eV on Fe)", "starting_structure": "a calculated one from the Materials Project"}, "values": {"magnetic_order": "ferromagnetic", "kind_of_order_is_decided_in_this_method": true, "net_moment_μB_per_formula_unit": 20.0, "magnetisation_T": 0.76, "site_moments_μB": {"Fe1": 3.54, "Fe2": 3.47, "Fe3": 3.64, "O1": 0.04, "O2": 0.03, "O3": 0.04, "O4": 0.05, "O6": 0.06}, "spin_polarisation_at_fermi_level_percent": 62, "whole_band_gap_of_the_insulating_spin_eV": 1.15, "list_of_orders": [{"order": "parallel spins", "energy_meV_per_magnetic_atom": 0}, {"order": "spins opposed in all of the Fe2–Fe2 pairs at 3.81 Å, none of the Fe1–Fe1 pairs at 3.94 Å, none of the Fe2–Fe2 pairs at 3.94 Å, none of the Fe2–Fe3 pairs at 3.97 Å and none of the Fe1–Fe3 pairs at 3.97 Å", "energy_meV_per_magnetic_atom": 13.4}, {"order": "spins opposed in all of the Fe2–Fe2 pairs at 3.81 Å, none of the Fe1–Fe1 pairs at 3.94 Å, none of the Fe2–Fe2 pairs at 3.94 Å, none of the Fe2–Fe3 pairs at 3.97 Å and half of the Fe1–Fe3 pairs at 3.97 Å", "energy_meV_per_magnetic_atom": 25}, {"order": "spins opposed in all of the Fe2–Fe2 pairs at 3.81 Å, all of the Fe1–Fe1 pairs at 3.94 Å, all of the Fe2–Fe2 pairs at 3.94 Å, all of the Fe2–Fe3 pairs at 3.97 Å and all of the Fe1–Fe3 pairs at 3.97 Å", "energy_meV_per_magnetic_atom": 319}]}, "ground_state": {"method": "r²SCAN+U", "program": "dft", "energy_above_hull_meV_per_atom": 39}, "notes_on_the_results": {"notes": ["By their coarse meshes of k-points, the list's energies can be several meV off.", "The pairs that O bridges at over 140° are Fe–O–Fe at 3.81 to 3.97 Å (177 to 180°).", "This is the lowest state found from 28 collinear starts. The list's distances and energies, per Fe, are from rougher runs with fewer k-points, on the structure relaxed from parallel spins. With the two compared states relaxed and with the full k-points, the best other state of short period (spins opposed in none of the Fe2–Fe2 pairs at 3.81 Å, none of Fe1–Fe1 at 3.94 Å, none of Fe2–Fe2 at 3.94 Å, all of Fe2–Fe3 at 3.97 Å and none of Fe1–Fe3 at 3.97 Å) lies 26 meV per Fe higher. An order that turns over less often, as with two layers up and two down, or unevenly, as with one spin in four, lies closer to parallel spins, at +13.1 meV per Fe with the full k-points, but isn't counted as the best other state. At least one more order whose period is longer than the shortest in its direction lies closer too, and isn't counted either. The list leaves out further states, from +27 up.", "The Fe ions lie on a symmetry axis and, by a rough count from the net moment, may have their d level partly filled, and no run started from a Jahn–Teller distortion that alternates from ion to ion. So r²SCAN+U could have missed a gap that needs such a distortion, or an order of the orbitals or charges.", "The electrons with a U may settle in several states, and this is the lowest that a search found in this cell.", "It is a half-metal, with its gap in the minority spin. The polarisation's average reaches an edge of that gap, so the polarisation isn't a half-metal's 100% in the other spin, and the crystal may only be near one.", "The crystal comes out as a metal with its U, which suits insulators: a U favours moments, and an order of charges or orbitals that would open a gap can be missed."]}}